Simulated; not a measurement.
{"formula": "Bi2TeO6", "space_group": "P2_1/c", "property": "electric field gradients and quadrupole couplings", "method": {"name": "r²SCAN", "program": "dft", "known_error": "In our tests on 74 crystals, 83 quadrupole couplings of various elements lay typically 10% from the measured ones, and within 25% four times in five, though small ones can be far off."}, "notes": ["The gradients are for atoms at rest. Vzz is the tensor's principal value of largest size. A coupling is the size of eQVzz/h, for the isotope's tabulated quadrupole moment Q (Stone, IAEA, INDC(NDS)-0833, 2021, and for Bi arXiv:2503.19488). A site's number counts its element's sites in the structure's order. The gradients are calculated with harder PAW data than usual, which can change the gradients at elements other than Bi by about a tenth.", "Spin–orbit coupling is left out, which can move the gradients at and beside Bi and Te. In our tests it moved some heavy elements' by next to nothing, and Bi's in Bi₂Se₃ by over half.", "The remaining notes are on the crystal's structure and ground state.", "With spin–orbit coupling a gap in r²SCAN is usually too narrow, so it needn't be nearer the real one than the gap without."], "caution": "Some of these results are doubtful; see the notes after them.", "values": {"sites": {"Bi": {"Vzz_1e21_V_per_m2": -40.4, "asymmetry": 0.33, "Vzz_axis": "at 48° to its shortest bond (to O)", "isotope": "209Bi", "quadrupole_coupling_size_MHz": 412, "highest_NQR_line_MHz": 68.1}, "Te": {"Vzz_1e21_V_per_m2": 5.37, "asymmetry": 0.46}, "O1": {"Vzz_1e21_V_per_m2": 9.22, "asymmetry": 0.93, "isotope": "17O", "quadrupole_coupling_size_MHz": 5.71, "highest_NQR_line_MHz": 1.53}, "O2": {"Vzz_1e21_V_per_m2": 10.2, "asymmetry": 0.95, "isotope": "17O", "quadrupole_coupling_size_MHz": 6.28, "highest_NQR_line_MHz": 1.68}, "O3": {"Vzz_1e21_V_per_m2": 8.44, "asymmetry": 0.92, "isotope": "17O", "quadrupole_coupling_size_MHz": 5.22, "highest_NQR_line_MHz": 1.4}}}, "structure": {"cell": {"a": 5.453, "b": 6.813, "c": 9.426, "beta": 123.48}, "sites": [["Bi", "4e", 0.2901, 0.1055, 0.7693], ["Te", "2a", 0, 0, 0], ["O", "4e", 0.1354, 0.0913, 0.2248], ["O", "4e", 0.2648, 0.7799, 0.0977], ["O", "4e", 0.3117, 0.1455, 0.0067]], "relaxed_in": "r²SCAN", "starting_structure": "a calculated one from the Open Quantum Materials Database"}, "ground_state": {"method": "r²SCAN", "program": "dft", "energy_above_hull_meV_per_atom": 27, "magnetic_order": "none"}, "notes_on_the_results": {"notes": ["By Löwdin's projections, Bi's p orbital along the axis of Vzz holds 0.61 electrons, and the two across it 0.49 each on average. These counts move charge from anions to cations, so they compare only between sites with like neighbours, and to about 0.03 electron. In our tests an imbalance of under 0.2 electron followed the gradient poorly.", "Where the asymmetry is near 1, Vzz's sign and axis say little.", "The remaining notes are on the crystal's structure and ground state.", "The crystal's relaxation moved far from the starting structure.", "The crystal lies 27 meV per atom above another structure of this formula, one from our own calculations in space group P2_1/c too but with its atoms arranged differently.", "Another structure of this formula, one from the Materials Project in space group Cmce, lies 19 meV per atom below the crystal.", "Without spin–orbit coupling, a wide gap in r²SCAN of an oxide of Bi is typically within about 10% of the measured edge of absorption."]}, "run_times": {"this_property": ["r²SCAN single point with electric field gradients (18 atoms, 144 k-points, 800 eV cutoff): 20 s on 16 vCPUs (AMD EPYC).", "r²SCAN single point (18 atoms, 144 k-points): 13 s on 16 vCPUs (AMD EPYC).", "Together these used 8.8 vCPU-minutes."]}}